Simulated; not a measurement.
{"formula": "CsCdAsSe3", "space_group": "P2_1/c", "property": "point defect", "of": {"defect": "Cs vacancy"}, "method": {"name": "r²SCAN+rVV10 supercell at one k-point, searched from several starting structures in PBEsol, corrected for its size, and set against HSE06's band edges", "program": "VASP 6.6.1, with our DFT code for the band edges and the permittivity, and pydefect 0.10.1 for the correction", "known_error": "This sort of defect wasn't checked systematically, but donors' levels deeper than 0.1 eV were 0.4 eV from measured ones on average, and anion vacancies' 0.6 eV, and localised holes were up to 0.8 eV too deep; formation energies were 0.5 eV off for Schottky and Frenkel pairs, nearly all in halides, and a like calculation of neutral oxygen vacancies was 0.8 eV off."}, "notes": ["Charges from +1 to −1 were calculated, in a supercell of 48 atoms whose images lie 12.5 Å apart. There, at one mean-value k-point, away from Γ, VASP relaxed six defect structures with PBEsol, and then, with r²SCAN+rVV10, the best at each charge that the defect held. A relaxation stops, often at its first step in the second functional, once it is predicted to gain under 4 meV more in the first or 8 meV in the second, and that gain is counted. One that runs out of steps may have up to 50 meV left. The size correction (after Kumagai and Oba) uses a static permittivity of 6.5 to 10.5 by axis.", "The remaining notes are on the crystal's structure and ground state.", "The gap in r²SCAN+rVV10 is typically 20 to 30% too narrow, by our tests."], "caution": "Some of these results are doubtful; see the notes after them.", "structure": {"cell": {"a": 10.377, "b": 6.886, "c": 14.674, "beta": 132.18}, "sites": [["Cs", "4e", 0.1169, 0.207, 0.1818], ["Cd", "4e", 0.4818, 0.1714, 0.1425], ["As", "4e", 0.4027, 0.6441, 0.0321], ["Se", "4e", 0.2085, 0.1148, 0.4719], ["Se", "4e", 0.2535, 0.6848, 0.3446], ["Se", "4e", 0.3387, 0.6533, 0.6341]], "relaxed_in": "r²SCAN+rVV10", "starting_structure": "a measured one from the Crystallography Open Database"}, "values": {"host_band_gap_eV": 2.83, "stable_charges": [0, -1], "further_charges_may_be_stable": true, "transition_levels": [{"charges": "0/-1", "above_valence_band_eV": 0.55, "below_conduction_band_eV": 2.28}], "formation_energy_with_fermi_level_at_valence_band_top_eV": {"0": 1.37, "-1": 1.92}, "formation_energy_with_fermi_level_in_mid_gap_eV": 0.51, "growth_for_these_energies": {"favours_the_defect": "most", "chemical_potentials_from_elements_at_0_K_eV": {"Cs": -2.75}, "in_equilibrium_with": ["solid CdSe from the Materials Project", "solid As₂Se₃ from the Materials Project", "solid CsAsSe₃ from Alexandria"]}, "opposite_growth": {"chemical_potentials_from_elements_at_0_K_eV": {"Cs": -2.32}, "in_equilibrium_with": ["elemental As", "solid CsAsSe₂ from the Materials Project", "solid Cs₂Cd₃Se₄ (structure by analogy)"], "adds_to_formation_energy_eV": 0.43}, "unpaired_electrons": {"0": 1, "-1": 0}, "capture_of_a_carrier": {"charge_before": 0, "captures": "electron", "zero_phonon_line_eV": 2.28, "relaxation_energy_eV": 0.36, "mean_phonon_energy_meV": 19, "huang_rhys_factor": 18.3, "classical_barrier_to_nonradiative_capture_eV": 2.58, "emission_peak_if_radiative_eV": 1.92, "emission_width_at_300_K_eV": 0.33}}, "ground_state": {"method": "r²SCAN+rVV10", "program": "our DFT code", "energy_above_hull_meV_per_atom": 0, "magnetic_order": "none"}, "notes_on_the_results": {"notes": ["Aligned by the mean electrostatic potential, HSE06's valence-band top lies 0.26 eV below r²SCAN+rVV10's, and its conduction-band bottom 0.25 eV above r²SCAN+rVV10's, whose gap is 2.32 eV with the supercell's settings. Unless it is said below, a deep level stays put while those edges move, so its depth changes by that edge's shift.", "At the level (0/−1) the hole is localised on a single Se (one with 1 As, 1 Cd and 2 Cs neighbours), though it is at the point of spreading. Its energy is taken from the orbital that it empties, in the distorted cell with that orbital filled, since r²SCAN would spread it out, and moves with the valence-band top from r²SCAN to HSE06. It isn't known whether the defect can turn positive, since no starting structure put a second hole into the first one's distortion.", "At a charge of −1, its 8 nearest Se (at first 3.60 to 4.01 Å away) move by under 0.05 Å on average, its 2 nearest As (at first 3.82 to 4.15 Å away) move by under 0.05 Å on average, and its nearest Cd (at first 4.20 Å away) moves about 0.05 Å inwards. At a charge of 0 the defect has the localised hole. 56% of its orbital is on one Se, with 11% on another Se nearby. The first Se's bond to As, of 2.37 Å, lengthens by 0.07 Å, its bond to Cd, of 2.63 Å, lengthens by 0.08 Å, and its 2 bonds to Cs, of 3.73 to 4.00 Å, lengthen by between 0.03 and 0.15 Å.", "At a charge of 0 the defect can capture an electron from the conduction-band bottom, which frees 2.28 eV. The atoms then move, by 5.3 amu^½ Å in mass-weighted distance, and give 0.36 eV to phonons, so the emission peaks at 1.92 eV. Of that relaxation, 0.13 eV is the correction for the cell's size, mostly for the ions' polarisation beyond it. The motion and its forces are only those within the cell. By the forces that set off that motion, the phonons' mean energy is 19 meV, and so the Huang–Rhys factor is 18. That makes the band 0.20 eV wide at half its height in the cold, and 0.33 eV at 300 K. The two states' parabolas cross 2.6 eV up, which is the classical barrier to capture without light. Any error in HSE06's gap passes into these energies. Stiff modes rule the phonons' mean energy, so the Huang–Rhys factor is a lower bound. The electron is taken from its band's edge, though by this method it first traps itself in this crystal, by 0.68 eV, which would lower the zero-phonon line by as much. In our tests in GaN, this method's emission peaks were 0.15 to 0.9 eV too low.", "These further numbers aren't settled. A state at a charge of +1 isn't counted, since this method can't put a further, loosely held hole on the same footing as the trapped first one. If it is counted, then by r²SCAN+rVV10's own states, at +1, 0 and −1, without the trapped one, (+1/0) lies 0.04 eV above the valence-band top. A carrier in a wide orbital is counted from its band edge there, and moves with it from r²SCAN to HSE06. The energy of so spread a hole depends on the cell. At its one k-point, the perfect crystal's highest filled level lies 0.02 eV below the valence-band top.", "With the Fermi level at the valence-band top, Cd on Cs's site and a distant vacancy of Cd together cost 0.8 eV less, so there this vacancy may turn into such a pair.", "With the Fermi level less than 0.91 eV below the conduction-band bottom its energy is below zero, so it would form until it had pushed the Fermi level back.", "HSE06 often makes so wide a gap too narrow, by a few tenths of an eV or, in the widest, by over 2 eV, so levels may lie further from one edge or both than is given, and one just inside the true gap may be missed. The edges' error also passes into the formation energies of charged states, and of those with a shallow or localised carrier."]}, "run_times": {"this_property": ["Our DFT code, r²SCAN single point (24 atoms, 18 k-points): 27 s on 4 vCPUs (AMD EPYC).", "Our DFT code, r²SCAN single point (24 atoms, 54 k-points): 19 s on 16 vCPUs (AMD EPYC).", "Our DFT code, r²SCAN single point with band energies, 4 runs (24 atoms): from 15 s (45 k-points, bands at 4 k-points) to 35 s (18 k-points, bands at 58 k-points) on 16 vCPUs, summing to 1.7 min.", "Our DFT code, HSE06 single point with band energies (24 atoms, 18 k-points, bands at 3 k-points): 6.3 min on 32 vCPUs (Intel Xeon).", "Our DFT code, r²SCAN DFPT Γ-point phonons, permittivity and Born charges with their ground state (24 atoms, 24 k-points, further k-points of its own for the field's response): 8.0 min on 16 vCPUs (Intel Xeon).", "pydefect, finite-size charge corrections, 15 runs: 2 to 4 s each on 4 vCPUs (AMD EPYC), summing to 37 s.", "Its runs, timed or not, include those on the perfect crystal, and any on an element, but not those behind its hull of competing phases."]}}